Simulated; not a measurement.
{"formula": "Ca3MgGa", "space_group": "Pm-3m", "property": "electric field gradients and quadrupole couplings", "method": {"name": "r²SCAN", "program": "dft", "known_error": "In our tests on 74 crystals, 83 quadrupole couplings of various elements lay typically 10% from the measured ones, and within 25% four times in five, though small ones can be far off."}, "notes": ["The gradients are for atoms at rest. Vzz is the tensor's principal value of largest size. A coupling is the size of eQVzz/h, for the isotope's tabulated quadrupole moment Q (Stone, IAEA, INDC(NDS)-0833, 2021). A site's number counts its element's sites in the structure's order."], "caution": "Some of these results are doubtful; see the notes after them.", "values": {"sites": {"Ca1": {"Vzz_1e21_V_per_m2": 0.0}, "Ca2": {"Vzz_1e21_V_per_m2": 1.61, "asymmetry": 0.0, "isotope": "43Ca", "quadrupole_coupling_size_MHz": 1.59, "highest_NQR_line_MHz": 0.341}, "Mg": {"Vzz_1e21_V_per_m2": -1.13, "asymmetry": 0.0, "isotope": "25Mg", "quadrupole_coupling_size_MHz": 5.45, "highest_NQR_line_MHz": 1.64}, "Ga": {"Vzz_1e21_V_per_m2": -8.69, "asymmetry": 0.0, "Vzz_axis": "along ⟨100⟩", "isotope": "69Ga", "quadrupole_coupling_size_MHz": 35.9, "highest_NQR_line_MHz": 18.0}}}, "structure": {"cell": {"a": 7.673}, "sites": [["Ca", "1a", 0, 0, 0], ["Ca", "8g", 0.2708, 0.2708, 0.2708], ["Mg", "3d", 0.5, 0, 0], ["Ga", "3c", 0, 0.5, 0.5]], "relaxed_in": "r²SCAN", "starting_structure": "a calculated one from the Alexandria database"}, "ground_state": {"method": "r²SCAN", "program": "dft", "energy_above_hull_meV_per_atom": 84, "magnetic_order": "none"}, "notes_on_the_results": {"notes": ["Among the atoms of Ga, Vzz lies along 3 different directions.", "By Löwdin's projections, Ga's p orbital along the axis of Vzz holds 1.13 electrons, and the two across it 0.96 each on average. These counts move charge from anions to cations, so they compare only between sites with like neighbours, and to about 0.03 electron. In our tests an imbalance of under 0.2 electron followed the gradient poorly.", "At Ca2 and Mg, a coarser mesh of k-points may change the gradient by up to a quarter, or by 0.04 × 10²¹ V/m² where it is small."]}, "run_times": {"this_property": ["r²SCAN single point with electric field gradients (15 atoms, 500 k-points): 10 s on 16 vCPUs (Intel Xeon).", "r²SCAN single point with electric field gradients (15 atoms, 256 k-points): 48 s on 4 vCPUs (Intel Xeon).", "r²SCAN single point (15 atoms, 256 k-points): 17 s on 4 vCPUs (AMD EPYC).", "Together these used 7.0 vCPU-minutes."]}}